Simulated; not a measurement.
{"material": "amorphous SiO₂/largely crystalline HfO₂ with an oxide layer of 50% Dy and 50% Mg", "family": "dipole layers between amorphous silica and largely crystalline hafnia", "design": {"dopant": "Mg", "codopant": "Dy", "share": 50}, "added_cations_1e14_per_cm2": {"Dy": 3.63, "Mg": 3.63}, "method": "Learned potentials made this structure. NEP89 quenched the two films, and PET-MAD relaxed them, and then, with every mass set to 25 u, melted the middle of the stack at 5000 K, held it at 3200 K for 4.5 ps, cooled it to 1400 K in 9 ps and then to 100 K, and relaxed it. r²SCAN in our DFT code at 500 eV (PAW, Γ point, dipole correction) then relaxed it for up to 12 steps, towards 0.12 eV/Å. Atoms tagged 0 stayed where the potentials put them, and those tagged 2 moved as one body. The undoped stacks' and crystalline oxides' values were calculated beforehand in our DFT code, with the same PAW files. A threshold shift is the vacuum step of a blank, which is the same stack with a layer of HfO₂, less this stack's. The learned potential is poor for open 4f shells, so it melted Y in place of Dy, and only the DFT relaxation tells the two apart. There Dy is trivalent, with its 4f electrons held in the core, so their levels are left out of the gap.", "check_against_measurements": "This method missed its check: for six elements, differences between mean shifts were 0.32 V off, where 0.25 was allowed and predicting no change gives 0.44. That supports a large change's direction, and not its size. The other quantities are unchecked. Measured with Dy alone, in other stacks: about −0.25 V from a 1 nm cap, of which an unknown share reached the interface (Van Elshocht et al., Journal of Vacuum Science and Technology B 27, 209, 2009).", "limits": "There is no silicon channel, gate metal or fixed charge, and the layer was put at the interface by hand. The potentials have no explicit long-range electrostatics. PET-MAD's energies favour large dipoles more than r²SCAN's do, so it probably exaggerates differences between layers. The slab's free faces can set its gap. The melt's height is fixed by an assumed volume for each oxide, which the added thickness mostly repeats.", "note": "This is one small glass. Its step scatters from glass to glass by 0.6 to 1.2 V, depending on the layer, so only the mean of many is a prediction. A state's shares are as our DFT code divides it among the atoms, and another division would give other shares.", "caution": "Some of these results are doubtful; see the notes after them.", "zero_of_the_shifts": "The blank only adds HfO₂ to HfO₂, which should shift nothing, yet its vacuum step lies 0.26 ± 0.05 V from that of the stack with no layer, for an unknown cause. So the zero of these shifts is unsure by about that much, and those from the blank were mostly more negative than the measured ones.", "threshold_shift_of_all_cells_V": {"mean": -0.388, "standard_error": 0.078, "cells": 128, "mean_from_the_stack_with_no_layer": -0.124}, "r2SCAN": {"vacuum_step_hafnia_less_silica_eV": -1.097, "slab_gap_eV": 4.031, "highest_filled_state_shares": {"O": 0.95, "Si": 0.0, "Hf": 0.05, "Dy": 0.0, "Mg": 0.0}, "lowest_empty_state_shares": {"O": 0.44, "Si": 0.0, "Hf": 0.51, "Dy": 0.04, "Mg": 0.01}, "threshold_shift_V": -0.732, "largest_force_left_eV_per_angstrom": 0.077, "dopants": {"Dy": {"effective_coordination_number": 5.8, "oxygen_bond_angstrom": 2.303, "share_of_its_oxygens_on_Si": 0.41, "share_of_its_oxygens_on_Hf": 0.73}, "Mg": {"effective_coordination_number": 4.28, "oxygen_bond_angstrom": 2.002, "share_of_its_oxygens_on_Si": 0.56, "share_of_its_oxygens_on_Hf": 0.67}}, "Si_O_Si_bridges": 41, "oxygens_on_one_Si": 14, "O_O_bonds": 0}, "structure_from_the_learned_potentials": {"cell_angstrom": [10.5, 10.5, 28.0], "elements": "O O Si O O Si O O O O Si Si O Si O O Si Si Si O Si O O O Si Si O O O O Si Si O O O O Si O O O O O Si O Si Si O Si O O O O Si O O O O O O O O Si O Si Si Si O O Si O O O O O Hf O O O O O O Hf Hf Hf Hf O Hf Hf O O O O O O O Hf O Hf O O O O O O Hf O Hf Hf O O Hf O Hf O O O O O Hf Hf Hf O O Hf O O O Hf O O O Hf Hf O O Hf O O O O Hf Hf O O O O Dy O Mg Dy O Dy Mg Dy Mg O Mg O O O O O", "tags": "100111001101111001110010100101000110100000010100001100010110011111110101211221212111122111112222212112211222112221221111111122221112212212112222111111111111111111", "positions_angstrom": [[0.926, 3.979, 14.171], [4.109, 6.675, 7.289], [1.584, 4.051, 7.813], [9.791, 8.073, 11.706], [6.9, 5.628, 11.103], [1.298, 4.151, 10.934], [2.352, 7.379, 5.536], [8.678, 5.124, 7.43], [3.63, 1.953, 10.156], [8.178, 3.833, 9.402], [1.629, 8.667, 6.257], [1.15, 2.383, 14.279], [4.756, 7.253, 18.117], [1.665, 8.852, 9.431], [5.831, 10.388, 18.211], [1.655, 8.47, 7.883], [7.398, 9.168, 8.346], [6.103, 6.686, 12.088], [9.474, 9.358, 10.655], [2.822, 5.706, 18.487], [3.836, 0.393, 6.114], [2.869, 3.189, 7.345], [4.611, 6.17, 12.528], [0.127, 3.354, 7.648], [6.78, 0.099, 14.165], [7.943, 5.652, 6.066], [7.91, 9.407, 5.246], [0.103, 9.242, 9.559], [6.96, 10.434, 7.425], [2.22, 7.745, 10.407], [5.672, 6.67, 7.709], [6.789, 10.482, 5.805], [5.194, 10.15, 5.564], [2.471, 10.251, 9.627], [3.951, 9.521, 12.577], [5.534, 3.272, 6.471], [0.3, 6.885, 12.352], [0.074, 8.82, 5.769], [6.182, 8.06, 8.405], [6.534, 6.389, 6.378], [7.602, 4.289, 5.193], [2.514, 9.981, 5.862], [3.943, 3.288, 6.115], [5.063, 10.326, 10.181], [9.007, 8.393, 5.971], [5.301, 9.675, 11.666], [3.984, 0.674, 7.72], [2.973, 6.073, 6.283], [8.116, 2.613, 7.096], [3.692, 1.853, 5.361], [0.57, 5.487, 11.526], [1.611, 4.348, 9.387], [9.042, 3.619, 7.944], [3.614, 4.779, 5.461], [7.008, 1.477, 5.16], [5.593, 3.525, 10.199], [8.846, 6.849, 5.419], [5.811, 8.137, 11.392], [0.423, 2.806, 11.254], [8.65, 8.45, 7.57], [5.913, 5.393, 8.677], [3.822, 0.547, 9.355], [8.014, 9.398, 9.869], [9.772, 1.812, 11.941], [4.302, 3.091, 11.079], [6.751, 4.594, 9.821], [10.488, 1.514, 13.458], [8.357, 2.446, 12.076], [7.038, 2.917, 5.93], [4.927, 2.99, 12.556], [1.665, 5.462, 7.035], [2.879, 4.004, 11.509], [0.347, 5.833, 22.833], [0.722, 1.772, 15.727], [2.749, 3.567, 18.709], [7.988, 7.574, 20.825], [5.267, 0.578, 21.02], [3.436, 9.184, 16.825], [8.032, 2.322, 22.779], [3.691, 9.449, 19.328], [0.342, 2.333, 22.838], [3.793, 0.606, 18.226], [2.846, 7.85, 18.633], [9.792, 4.899, 15.135], [9.303, 7.878, 17.742], [0.34, 9.335, 22.84], [6.74, 4.073, 22.406], [5.599, 8.744, 16.898], [9.162, 2.145, 19.137], [9.228, 9.365, 19.134], [8.296, 9.966, 14.266], [7.569, 8.843, 17.305], [7.988, 4.071, 20.821], [8.032, 9.319, 22.785], [5.267, 4.078, 21.016], [1.49, 7.584, 22.411], [0.017, 0.581, 21.022], [0.042, 2.206, 17.642], [2.737, 7.59, 20.824], [4.264, 2.291, 19.231], [6.634, 1.652, 14.681], [7.987, 0.57, 20.826], [5.267, 7.582, 21.018], [4.315, 1.25, 16.358], [4.377, 5.685, 16.832], [0.015, 7.583, 21.024], [4.152, 2.329, 21.305], [6.738, 7.574, 22.409], [9.934, 8.586, 15.832], [6.356, 0.028, 12.58], [1.488, 0.583, 22.414], [8.037, 5.818, 22.779], [9.403, 2.328, 21.308], [0.824, 3.868, 18.48], [5.591, 2.327, 22.833], [2.783, 9.335, 22.784], [5.27, 4.25, 14.891], [3.894, 3.727, 17.072], [6.806, 5.655, 15.043], [10.095, 0.004, 15.203], [5.678, 2.72, 16.314], [6.354, 4.749, 17.07], [5.707, 9.731, 15.036], [7.843, 0.35, 18.511], [2.738, 4.081, 20.82], [2.788, 5.833, 22.774], [2.785, 2.336, 22.782], [9.405, 5.827, 21.307], [9.302, 6.072, 18.82], [8.009, 4.254, 14.283], [0.975, 7.821, 18.008], [9.401, 9.33, 21.311], [6.736, 0.573, 22.411], [6.988, 2.189, 17.702], [5.594, 5.827, 22.83], [4.155, 5.83, 21.302], [1.992, 1.641, 18.128], [0.017, 4.078, 21.022], [3.081, 6.023, 15.385], [0.462, 5.959, 16.288], [1.492, 4.081, 22.409], [4.15, 9.331, 21.309], [5.59, 9.326, 22.837], [2.738, 0.587, 20.827], [9.31, 0.587, 16.985], [2.69, 2.101, 13.967], [3.482, 0.069, 14.615], [9.694, 0.275, 11.408], [3.284, 7.688, 11.97], [1.471, 7.594, 15.299], [8.398, 6.441, 15.919], [3.456, 4.49, 13.703], [8.612, 7.882, 14.358], [8.016, 4.113, 18.432], [6.893, 2.967, 13.146], [9.403, 3.651, 16.725], [0.693, 5.741, 18.164], [7.054, 6.924, 13.405], [5.533, 7.057, 15.748], [1.446, 9.826, 14.754], [1.704, 7.338, 13.055], [9.961, 6.535, 13.728]]}, "structure_after_r2SCAN": {"cell_angstrom": [10.5, 10.5, 28.0], "elements": "O O Si O O Si O O O O Si Si O Si O O Si Si Si O Si O O O Si Si O O O O Si Si O O O O Si O O O O O Si O Si Si O Si O O O O Si O O O O O O O O Si O Si Si Si O O Si O O O O O Hf O O O O O O Hf Hf Hf Hf O Hf Hf O O O O O O O Hf O Hf O O O O O O Hf O Hf Hf O O Hf O Hf O O O O O Hf Hf Hf O O Hf O O O Hf O O O Hf Hf O O Hf O O O O Hf Hf O O O O Dy O Mg Dy O Dy Mg Dy Mg O Mg O O O O O", "tags": "100111001101111001110010100101000110100000010100001100010110011111110101211221212111122111112222212112211222112221221111111122221112212212112222111111111111111111", "positions_angstrom": [[0.859, 3.858, 14.163], [4.109, 6.675, 7.289], [1.584, 4.051, 7.813], [9.754, 7.985, 11.688], [6.877, 5.573, 11.097], [1.247, 4.074, 10.91], [2.352, 7.379, 5.536], [8.678, 5.124, 7.43], [3.596, 1.923, 10.117], [8.163, 3.819, 9.391], [1.629, 8.667, 6.257], [1.08, 2.26, 14.242], [4.66, 7.123, 18.034], [1.644, 8.824, 9.43], [5.721, 10.229, 18.132], [1.655, 8.47, 7.883], [7.398, 9.168, 8.346], [6.045, 6.609, 12.062], [9.451, 9.278, 10.649], [2.746, 5.555, 18.424], [3.836, 0.393, 6.114], [2.869, 3.189, 7.345], [4.572, 6.057, 12.513], [0.127, 3.354, 7.648], [6.681, -0.022, 14.099], [7.943, 5.652, 6.066], [7.91, 9.407, 5.246], [0.071, 9.156, 9.552], [6.96, 10.434, 7.425], [2.215, 7.705, 10.376], [5.672, 6.67, 7.709], [6.789, 10.482, 5.805], [5.194, 10.15, 5.564], [2.404, 10.249, 9.617], [3.871, 9.419, 12.534], [5.534, 3.272, 6.471], [0.235, 6.78, 12.333], [0.074, 8.82, 5.769], [6.182, 8.06, 8.405], [6.534, 6.389, 6.378], [7.602, 4.289, 5.193], [2.514, 9.981, 5.862], [3.943, 3.288, 6.115], [4.993, 10.257, 10.153], [9.007, 8.393, 5.971], [5.213, 9.582, 11.623], [3.984, 0.674, 7.72], [2.973, 6.073, 6.283], [8.116, 2.613, 7.096], [3.692, 1.853, 5.361], [0.476, 5.385, 11.498], [1.605, 4.337, 9.383], [9.042, 3.619, 7.944], [3.614, 4.779, 5.461], [7.008, 1.477, 5.16], [5.554, 3.503, 10.176], [8.846, 6.849, 5.419], [5.723, 8.044, 11.346], [0.382, 2.718, 11.193], [8.65, 8.45, 7.57], [5.913, 5.393, 8.677], [3.773, 0.511, 9.338], [7.992, 9.36, 9.873], [9.723, 1.734, 11.888], [4.261, 3.05, 11.047], [6.728, 4.56, 9.807], [10.389, 1.45, 13.418], [8.299, 2.352, 11.98], [7.038, 2.917, 5.93], [4.87, 2.91, 12.521], [1.665, 5.462, 7.035], [2.821, 3.934, 11.494], [0.222, 5.682, 22.728], [0.673, 1.607, 15.676], [2.633, 3.421, 18.607], [7.862, 7.423, 20.719], [5.142, 0.428, 20.914], [3.304, 9.014, 16.69], [7.907, 2.172, 22.673], [3.575, 9.293, 19.218], [0.217, 2.182, 22.733], [3.682, 0.464, 18.158], [2.739, 7.699, 18.532], [9.692, 4.76, 15.09], [9.188, 7.716, 17.665], [0.215, 9.185, 22.734], [6.615, 3.923, 22.3], [5.49, 8.602, 16.8], [9.042, 2.003, 19.044], [9.097, 9.216, 19.033], [8.196, 9.85, 14.209], [7.457, 8.685, 17.174], [7.862, 3.921, 20.715], [7.907, 9.168, 22.679], [5.142, 3.928, 20.91], [1.364, 7.433, 22.305], [-0.108, 0.43, 20.917], [-0.059, 2.047, 17.571], [2.612, 7.439, 20.718], [4.157, 2.151, 19.126], [6.538, 1.532, 14.609], [7.862, 0.42, 20.721], [5.142, 7.431, 20.912], [4.211, 1.095, 16.291], [4.29, 5.538, 16.77], [-0.11, 7.433, 20.918], [4.027, 2.179, 21.2], [6.613, 7.424, 22.304], [9.84, 8.466, 15.789], [6.282, -0.064, 12.511], [1.362, 0.433, 22.308], [7.912, 5.667, 22.674], [9.278, 2.177, 21.202], [0.714, 3.728, 18.361], [5.466, 2.176, 22.728], [2.658, 9.184, 22.678], [5.168, 4.134, 14.844], [3.764, 3.577, 16.968], [6.704, 5.525, 14.966], [9.996, -0.125, 15.128], [5.559, 2.574, 16.237], [6.245, 4.598, 17.006], [5.604, 9.604, 14.948], [7.722, 0.203, 18.416], [2.613, 3.931, 20.714], [2.663, 5.683, 22.669], [2.66, 2.186, 22.676], [9.28, 5.677, 21.202], [9.188, 5.905, 18.753], [7.921, 4.15, 14.182], [0.853, 7.662, 17.963], [9.276, 9.18, 21.205], [6.611, 0.423, 22.305], [6.868, 2.036, 17.611], [5.469, 5.677, 22.724], [4.03, 5.68, 21.196], [1.876, 1.482, 18.074], [-0.108, 3.928, 20.916], [2.976, 5.894, 15.349], [0.339, 5.837, 16.239], [1.367, 3.93, 22.303], [4.025, 9.18, 21.203], [5.465, 9.176, 22.731], [2.613, 0.437, 20.721], [9.202, 0.454, 16.897], [2.615, 1.974, 13.909], [3.358, -0.075, 14.556], [9.69, 0.19, 11.389], [3.244, 7.568, 11.947], [1.373, 7.467, 15.246], [8.289, 6.286, 15.877], [3.362, 4.388, 13.678], [8.519, 7.763, 14.357], [7.913, 3.96, 18.343], [6.835, 2.844, 13.064], [9.296, 3.483, 16.628], [0.584, 5.603, 18.11], [6.987, 6.855, 13.376], [5.43, 6.912, 15.668], [1.32, 9.679, 14.631], [1.668, 7.171, 13.015], [9.906, 6.448, 13.713]]}, "notes_on_the_results": {"known_limit": "Where our DFT code holds a lanthanide's 4f shell in the core, it uses pslibrary's PAW files with an added f projector. That projector was set by agreement with VASP, so a repeat in VASP isn't wholly independent. "}, "run_times": ["melt and quench of 2 cells with the learned potential PET-MAD, 64 runs (162 atoms): 2,444 to 7,464 s each on 4 vCPUs (AMD EPYC, Intel Xeon).", "r²SCAN relaxation in our DFT code, 128 runs (162 atoms): 111 to 1,557 s each on 16 vCPUs (AMD EPYC, Intel Xeon).", "HSE06 single point in our DFT code, 4 runs (162 atoms): 434 to 1,188 s each on 16 vCPUs (AMD EPYC, Intel Xeon)."]}